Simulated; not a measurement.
{"formula": "Ni2RhGa", "space_group": "I-4m2", "property": "Bader charges", "method": {"name": "r²SCAN, with Bader's analysis of the density", "program": "our DFT code", "known_error": "In our tests on over 100 crystals, our DFT code's and VASP's mean charges of an element differed by 0.01 e in the median, and by about 0.3 e at most, in perchlorates, where our DFT code's match a calculation with all the electrons."}, "notes": ["Sites are numbered by element in the order of the structure's list, and are given only where an element's atoms differ by 0.05 e or more.", "A Bader charge is not an oxidation state: in a salt it's usually smaller, and in an alloy it also counts how the atoms share the space.", "Our own script averages the atoms' charges, and gives any maximum of the density on a bond between two like atoms of a non-metal or metalloid to those atoms.", "Electrons between the atoms, as in an electride, count as an atom's unless the density has a maximum there.", "The remaining notes are on the crystal's structure and ground state.", "r²SCAN can give a metal moments that are too large, or that the real one lacks, and can choose the wrong order."], "values": {"mean_charges_e": {"Ni": 0.03, "Rh": -0.57, "Ga": 0.51}, "charges_of_unlike_sites_e": {"Ni1": -0.04, "Ni2": 0.1}, "mean_basin_volumes_Å3": {"Ni": 11.0, "Rh": 15.5, "Ga": 11.0}}, "structure": {"cell": {"a": 3.78, "c": 6.804}, "sites": [["Ni", "2a", 0, 0, 0], ["Ni", "2c", 0, 0.5, 0.25], ["Rh", "2b", 0, 0, 0.5], ["Ga", "2d", 0, 0.5, 0.75]], "relaxed_in": "r²SCAN", "starting_structure": "a calculated one from the Open Quantum Materials Database"}, "ground_state": {"method": "r²SCAN", "program": "our DFT code", "energy_above_hull_meV_per_atom": 59, "magnetic_order": "ferromagnetic"}, "notes_on_the_results": {"notes": ["The remaining notes are on the crystal's structure and ground state.", "The crystal's relaxation began in space group F-43m with 4 atoms in the primitive cell, and didn't keep that symmetry."]}, "run_times": {"this_property": ["Our DFT code, r²SCAN single point with Bader charges (16 atoms, 1,024 k-points, spin-polarised): 4.3 min on 16 vCPUs (Intel Xeon)."]}}